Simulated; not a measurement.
{"formula": "MgP4", "space_group": "P2_1/c", "property": "point defect", "of": {"defect": "P vacancy", "site": ["P", "4e", 0.3975, 0.6086, 0.0994]}, "method": {"name": "DD-RSH-CAM supercell at one k-point, with the atoms held where r²SCAN left them after a search in PBEsol, and corrected for its size", "program": "VASP 6.6.1, with our DFT code for the band gap and the permittivities, and pydefect 0.10.1 for the correction"}, "caution": "Some of these results are doubtful; see the notes after them.", "structure": {"cell": {"a": 5.176, "b": 5.104, "c": 7.56, "beta": 98.76}, "sites": [["Mg", "2a", 0, 0, 0], ["P", "4e", 0.2536, 0.206, 0.7536], ["P", "4e", 0.3975, 0.6086, 0.0994]], "relaxed_in": "r²SCAN", "starting_structure": "a measured one from the Crystallography Open Database"}, "values": {"host_band_gap_eV": 1.24, "stable_charges": [1, 0, -1], "transition_levels": [{"charges": "+1/0", "above_valence_band_eV": 0.7, "below_conduction_band_eV": 0.54}, {"charges": "0/-1", "above_valence_band_eV": 0.85, "below_conduction_band_eV": 0.39}]}, "ground_state": {"method": "r²SCAN", "program": "our DFT code", "energy_above_hull_meV_per_atom": 0, "magnetic_order": "none"}, "notes_on_the_results": {"notes": ["Charges from +3 to −1 were calculated, in a supercell of 50 atoms whose images lie 9.8 Å apart. There, at one mean-value k-point, away from Γ, VASP relaxed 17 defect structures with PBEsol, and then, with r²SCAN, the best at each charge that the defect held. A relaxation stops, often at its first step in the second functional, once it is predicted to gain under 4 meV more in the first or 8 meV in the second, and that gain is counted. One that runs out of steps may have up to 50 meV left. The size correction (after Kumagai and Oba) uses a static permittivity of 10.6 to 13.1 by axis. Of two sites it is on the one that is lowest at a charge of +1, by 0.16 eV in PBEsol. Its other charges were started only there, and on another site its levels may differ.", "VASP then ran DD-RSH-CAM on three of the defect's structures and on the perfect cell, with the atoms held. Those are the states that were stable in r²SCAN or might become so, and the hybrid hasn't tested any other charge. The valence-band top is the perfect cell's highest level, moved by r²SCAN's step from its k-point to the true top, and the gap of 1.2 eV is DD-RSH-CAM's by our DFT code. DD-RSH-CAM's share of exact exchange falls from 100% at short range to 11% at long range, which is the inverse of the crystal's electronic permittivity, and is half way between at 0.4 Å.", "As the Fermi level rises through the gap, the defect's charge goes from +1 to 0, then −1. (+1/0) lies 0.70 eV above the valence-band top and 0.54 eV below the conduction-band bottom. (0/−1) lies 0.85 eV above the valence-band top and 0.39 eV below the conduction-band bottom.", "Counting from the valence-band top, the study from r²SCAN's energies, in HSE06's gap of 1.2 eV, has (+1/0) at 0.63 eV; (0/−1) at 0.88 eV. That puts (+1/0) 0.58 eV and (0/−1) 0.33 eV below HSE06's conduction-band bottom.", "At a charge of +1, one P atom nearby moves 1.5 Å, to lie between two empty sites, and then has 3 P at 2.20 to 2.41 Å. At a charge of 0, with one unpaired electron and 70% of the atoms' spin on two P, one P atom nearby moves 2.1 Å, into the empty site (so that the vacancy is then on that atom's site), and then has 2 P at 2.15 to 2.21 Å. At a charge of −1, one P atom nearby moves 2.1 Å, into the empty site (so that the vacancy is then on that atom's site), and then has 2 P at 2.19 Å.", "At a charge of 0 and −1 the vacancy has moved from the site that is named to a neighbouring one, which may be of another kind. Only the nearest neighbours are listed, so longer bonds may be left out.", "The charge 0 is stable by only 0.08 eV, which is within this method's error, so it may not be stable at all.", "The remaining notes are on the crystal's structure and ground state.", "At its size, the gap in r²SCAN is typically 20 to 40% too narrow, by our tests, and can be under half the real one."], "on_the_method": {"known_error": "This sort of defect wasn't checked systematically, but donors' levels deeper than 0.1 eV were 0.4 eV from measured ones on average, and anion vacancies' 0.2 eV."}}, "run_times": {"this_property": ["Our DFT code, r²SCAN DFPT permittivity and Born charges with their ground state (10 atoms, 120 k-points, further k-points of its own for the field's response): 36 s on 16 vCPUs (AMD EPYC).", "Our DFT code, RPA@r²SCAN dielectric matrix at one q-point with its ground state (10 atoms, 4 k-points, 823 empty bands, 150 eV screening cutoff): 18 s on 16 vCPUs (Intel Xeon).", "Our DFT code, DD-RSH-CAM single point (10 atoms, 90 k-points): 93 s on 16 vCPUs (Intel Xeon).", "Our DFT code, DD-RSH-CAM's screened stand-in single point with band energies (10 atoms, 90 k-points, bands at 1 k-point): 1.7 min on 16 vCPUs (Intel Xeon).", "Our DFT code, r²SCAN single point (10 atoms, 48 k-points): 5 s on 4 vCPUs (Intel Xeon 6975P-C).", "Our DFT code, HSE06 single point with band energies (10 atoms, 90 k-points, bands at 1 k-point): 37 s on 16 vCPUs (Intel Xeon).", "Our DFT code, r²SCAN single point with band energies (10 atoms, 96 k-points, bands at 4 k-points): 9 s on 4 vCPUs (Intel Xeon).", "Our DFT code, r²SCAN DFPT Γ-point phonons, permittivity and Born charges with their ground state (10 atoms, 120 k-points, further k-points of its own for the field's response): 48 s on 16 vCPUs (AMD EPYC).", "pydefect, finite-size charge corrections, 18 runs: 1 to 3 s each on 4 vCPUs (AMD EPYC), summing to 36 s.", "Its runs, timed or not, include those on the perfect crystal, and the semilocal search for the defect's structures."]}}